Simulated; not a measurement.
{"material": "PtCoO₂ on Ga₂AsSb(001)", "family": "metallic compounds on III–V and II–VI semiconductors", "design": {"semiconductor": "Ga2AsSb", "face": "(001)", "contact": "PtCoO2"}, "name": "PtCoO₂ on Ga₂AsSb(001)", "semiconductor": "Ga2AsSb", "semiconductor_face": "(001)", "contact": "PtCoO2", "contact_structure": "delafossite", "contact_space_group": "R-3m", "spin": "none, so any magnetic order is left out", "terminating_element": null, "segregated_element": null, "method": "Periodic cells of alternating semiconductor and contact, each with two interfaces and its own orientation of the contact, which takes the strain. The learned potential PET-MAD chose each cell's endings and arrangement. Our DFT code then relaxed all but the semiconductor's middle in r²SCAN (PAW, 480 eV). A barrier joins r²SCAN's Fermi level to the bulk's HSE06 band edges through the electrostatic potential in that middle, with spin–orbit coupling in the valence edge. It and the interface energy are means of the cell's two interfaces. The interface energy is against the bulk semiconductor and the strained contact, whose strain energy is the learned potential's, at the chemical potentials given, which are in the middle of any range that is left free, and against the pure element for any added atoms. That with no reservoir has each cell at the potentials that favour it least, of those that the two crystals allow with the difference between the two mixed elements held as given. A relaxation has settled once its forces are under 0.12 eV/Å and the next step promises under 0.03 eV, or once they are under 0.35 eV/Å and two steps have gained under 0.03 eV.", "check_against_measurements": {"summary": "This method failed its comparison with measurements on such contacts. Against 47 published barriers of cleanly laid contacts on III–V crystals, nearly all pure metals and two on an antimony-covered face, it was 0.30 eV off (root mean square), and 0.19 eV too low on average. The difference between two contacts on one crystal was 0.22 eV off, which is worse than the 0.17 eV of predicting none, though the difference between two semiconductors under one metal did beat that. These compounds, the ordered alloys and interface energies are unchecked. So these values are this method's, and aren't known to be a real contact's.", "properties": {}}, "notes": ["arsenic's chemical potential is against its layers as r²SCAN relaxed them, which lie much further apart than in grey arsenic", "every interface is clean and at 0 K; the search lets the outer 3 to 4 Å of each crystal mix, which for a reactive metal can take up most or all of the contact, as that may be only 11 Å thick", "the search is short and can miss the lowest arrangement, and the barriers have no image lowering or band bending", "the k-mesh is shifted to leave out the zone's centre, so states at a band's very edge aren't sampled; a negative barrier means that the Fermi level lies in the band, and its size is rough", "VASP supplied the band edges' small steps from the k-mesh to the true extrema, and the spin–orbit shift", "the two mixed elements' chemical potentials differ as the energies of formation of GaAs and GaSb do, or as nearly as the contact allows", "Ga₂AsSb is an ordered crystal, which stands for the alloy with equal parts", "a parent compound's calculated gap is 0.2 to 0.4 eV too narrow, so this crystal's is probably narrower than the real alloy's"], "caution": "Some of these results are doubtful; see the notes after them.", "electron_barrier_eV": 0.15, "hole_barrier_eV": 0.26, "hse06_band_gap_eV": 0.41, "interface_energy_J_per_m2": -1.88, "interface_energy_with_no_reservoir_J_per_m2": 0.16, "values_are": "means over the cells", "cells_without_a_result": 0, "barrier_standard_error_eV": 0.34, "barrier_standard_error_is": "from the difference between a cell's two interfaces", "chemical_potentials_against_the_elements_eV": {"Ga": -0.2, "As": -0.63, "Sb": -0.2, "Pt": -1.44, "Co": -1.44, "O": -0.72}, "cells": [{"contact_face": "(0001)", "contact_strains_percent": [2.5, -1.3], "area_angstrom2": 104.6, "formula": "As24Co44Ga54O90Pt30Sb24", "electron_barrier_eV": -0.01, "hole_barrier_eV": 0.43, "interface_energy_J_per_m2": -1.74, "rough_electron_barriers_at_the_semiconductors_upper_and_lower_faces_from_the_field_in_its_middle_eV": [-0.56, 0.53], "k_mesh": [4, 2, 1], "largest_force_eV_per_angstrom": 0.094, "relaxation_settled": true, "thickest_mixed_layer_angstrom": 0.9, "contact_atoms": 164, "contact_atoms_over_3.6_angstrom_from_the_semiconductors": 93, "structure_from_the_learned_potential": {"lattice_angstrom": [[-8.351, 0.0, 0.0], [-4.176, -12.527, 0.0], [-1.905, -2.78, 40.481]], "species": ["O", "O", "O", "O", "O", "O", "O", "O", "O", "O", "O", "O", "O", "O", "O", "Co", "Co", "Co", "Co", "Co", "Co", "Co", "Co", "Co", "Co", "Co", "Co", "Co", "Co", "Ga", "O", "O", "O", "O", "O", "O", "O", "O", "O", "O", "O", "O", "O", "O", "O", "Ga", "Ga", "Ga", "Ga", "Ga", "Sb", "Sb", "Sb", "Sb", "Sb", "Sb", "Ga", "Ga", "Ga", "Ga", "Ga", "Ga", "As", "As", "As", "As", "As", "As", "Ga", "Ga", "Ga", "Ga", "Ga", "Ga", "Sb", "Sb", "Sb", "Sb", "Sb", "Sb", "Ga", "Ga", "Ga", "Ga", "Ga", "Ga", "As", "As", "As", "As", "As", "As", "Ga", "Ga", "Ga", "Ga", "Ga", "Ga", "Sb", "Sb", "Sb", "Sb", "Sb", "Sb", "Ga", "Ga", "Ga", "Ga", "Ga", "Ga", "As", "As", "As", "As", "As", "As", "Ga", "Ga", "Ga", "Ga", "Ga", "Ga", "Sb", "Sb", "Sb", "Sb", "Sb", "Sb", "Ga", "Ga", "Ga", "Ga", "Ga", "Ga", "As", "As", "As", "As", "As", "As", "Ga", "Ga", "Ga", "Ga", "Ga", "Ga", "O", "O", "O", "O", "O", "O", "O", "O", "O", "O", "O", "O", "O", "O", "O", "Co", "Co", "Co", "Co", "Co", "Co", "Co", "Co", "Co", "Co", "Co", "Co", "Co", "Co", "Co", "O", "O", "O", "O", "O", "O", "O", "O", "O", "O", "O", "O", "O", "O", "O", "Pt", "Pt", "Pt", "Pt", "Pt", "Pt", "Pt", "Pt", "Pt", "Pt", "Pt", "Pt", "Pt", "Pt", "Pt", "O", "O", "O", "O", "O", "O", "O", "O", "O", "O", "O", "O", "O", "O", "O", "Co", "Co", "Co", "Co", "Co", "Co", "Co", "Co", "Co", "Co", "Co", "Co", "Co", "Co", "Co", "O", "O", "O", "O", "O", "O", "O", "O", "O", "O", "O", "O", "O", "O", "O", "Pt", "Pt", "Pt", "Pt", "Pt", "Pt", "Pt", "Pt", "Pt", "Pt", "Pt", "Pt", "Pt", "Pt", "Pt"], "cartesian_positions_angstrom": [[-8.543, -2.131, -15.24], [-2.98, -7.146, -15.213], [-2.992, -2.151, -15.217], [-5.749, -2.147, -15.215], [-5.754, -7.151, -15.209], [-5.779, -12.142, -15.201], [-1.568, -4.61, -15.216], [-7.166, -4.617, -15.216], [-8.541, -7.164, -15.21], [-11.339, -12.137, -15.191], [-4.363, -4.656, -15.201], [-4.383, -9.643, -15.171], [-7.15, -9.677, -15.151], [-8.552, -12.175, -15.148], [-9.962, -9.674, -15.146], [-1.568, -1.272, -14.313], [-9.92, -6.264, -14.315], [-7.173, -1.274, -14.301], [-7.168, -6.264, -14.302], [-5.746, -3.783, -14.254], [-4.363, -6.32, -14.248], [-2.989, -3.784, -14.247], [-4.367, -11.309, -14.217], [-5.744, -8.776, -14.216], [-4.37, -1.326, -14.226], [-8.542, -3.784, -14.236], [-7.173, -11.32, -14.199], [-3.016, -8.806, -14.2], [-9.963, -11.3, -14.175], [-8.557, -8.81, -14.029], [-0.199, -0.45, -13.332], [-8.546, -5.441, -13.343], [-4.376, -2.958, -13.294], [-11.353, -10.455, -13.269], [-4.384, -7.932, -13.27], [-5.787, -5.478, -13.264], [-2.932, -5.48, -13.265], [-1.636, -2.897, -13.261], [-7.084, -2.894, -13.261], [-5.792, -10.452, -13.216], [-5.803, -0.548, -13.197], [-2.925, -0.539, -13.197], [-8.556, -10.531, -13.192], [-10.035, -7.834, -13.151], [-7.04, -7.832, -13.142], [-6.335, -1.818, -11.816], [-2.255, -1.804, -11.809], [-2.239, -6.56, -11.79], [-6.349, -6.567, -11.784], [-6.01, -10.448, -11.345], [-8.514, -10.442, -10.472], [-3.629, -10.426, -10.334], [-8.451, -1.877, -10.243], [-8.45, -6.254, -10.246], [-4.274, -2.091, -10.186], [-4.274, -6.456, -10.155], [-8.332, -8.448, -8.723], [-8.411, -4.079, -8.751], [-8.329, -12.412, -8.703], [-4.232, -4.248, -8.691], [-4.134, -12.353, -8.627], [-4.137, -8.539, -8.589], [-10.393, -8.357, -7.259], [-2.122, -4.169, -7.315], [-6.264, -8.378, -7.289], [-6.321, -4.172, -7.317], [-10.402, -12.514, -7.265], [-6.251, -12.492, -7.294], [-10.429, -10.437, -5.899], [-10.434, -6.26, -5.919], [-6.272, -10.436, -5.905], [-6.271, -6.273, -5.933], [-6.26, -2.082, -5.921], [-2.092, -2.067, -5.932], [-8.351, -10.439, -4.326], [-8.351, -6.264, -4.326], [-4.176, -10.439, -4.326], [-4.176, -6.264, -4.326], [-4.176, -2.088, -4.326], [-8.351, -2.088, -4.326], [-8.351, -8.351, -2.748], [-8.351, -4.176, -2.748], [-4.176, -8.351, -2.748], [-4.176, -4.176, -2.748], [-8.351, -12.527, -2.748], [0.0, 0.0, -2.748], [-10.439, -8.351, -1.374], [-2.088, -4.176, -1.374], [-6.264, -8.351, -1.374], [-6.264, -4.176, -1.374], [-10.439, -12.527, -1.374], [-6.264, -12.527, -1.374], [-10.439, -10.439, 0.0], [-10.439, -6.264, 0.0], [-6.264, -10.439, 0.0], [-6.264, -6.264, 0.0], [-6.264, -2.088, 0.0], [-2.088, -2.088, 0.0], [-8.351, -10.439, 1.579], [-8.351, -6.264, 1.579], [-4.176, -10.439, 1.579], [-4.176, -6.264, 1.579], [-4.176, -2.088, 1.579], [-8.351, -2.088, 1.579], [-8.351, -8.351, 3.158], [-8.351, -4.176, 3.158], [-4.176, -8.351, 3.158], [-4.176, -4.176, 3.158], [-8.351, -12.527, 3.158], [0.0, 0.0, 3.158], [-10.439, -8.351, 4.531], [-2.088, -4.176, 4.531], [-6.264, -8.351, 4.531], [-6.264, -4.176, 4.531], [-10.439, -12.527, 4.531], [-6.264, -12.527, 4.531], [-10.44, -10.437, 5.897], [-10.44, -6.264, 5.899], [-6.264, -10.436, 5.924], [-6.265, -6.266, 5.924], [-6.266, -2.093, 5.891], [-2.09, -2.081, 5.892], [-4.178, -2.097, 7.468], [-8.353, -2.098, 7.469], [-8.371, -6.271, 7.512], [-8.373, -10.442, 7.511], [-4.156, -10.443, 7.511], [-4.158, -6.271, 7.512], [-8.266, -0.026, 9.055], [-4.265, -0.025, 9.055], [-4.083, -4.164, 9.064], [-8.445, -4.165, 9.065], [-8.473, -8.356, 9.096], [-4.058, -8.357, 9.096], [-6.267, -12.513, 10.338], [-6.265, -4.182, 10.353], [-6.266, -8.35, 10.378], [-6.266, -0.164, 10.527], [-2.089, -4.007, 10.53], [-10.441, -8.359, 10.644], [-6.264, -10.441, 11.6], [-6.258, -6.256, 11.596], [-10.445, -10.611, 11.925], [-2.094, -6.092, 11.917], [-6.269, -2.383, 12.077], [-2.096, -1.727, 12.109], [-3.424, -5.864, 13.331], [-9.122, -5.864, 13.333], [-11.779, -10.81, 13.347], [-9.116, -10.811, 13.349], [-0.769, -0.876, 13.371], [-3.423, -0.877, 13.371], [-6.273, -5.885, 13.384], [-7.607, -3.227, 13.402], [-4.936, -3.228, 13.403], [-6.272, -10.783, 13.394], [-2.097, -3.197, 13.433], [-6.273, -0.916, 13.457], [-4.878, -8.32, 13.447], [-7.667, -8.321, 13.447], [-10.449, -8.343, 13.5], [-7.669, -4.966, 14.355], [-4.878, -4.966, 14.356], [-11.843, -12.504, 14.369], [-9.055, -12.504, 14.369], [-7.684, -9.946, 14.387], [-4.863, -9.946, 14.387], [-6.273, -12.487, 14.401], [-3.491, -7.488, 14.395], [-9.055, -7.488, 14.395], [-2.098, -4.954, 14.406], [-6.273, -7.505, 14.402], [-9.039, -2.447, 14.437], [-3.506, -2.446, 14.437], [-10.449, -9.962, 14.466], [-6.273, -2.465, 14.541], [-4.868, -11.63, 15.324], [-7.677, -11.631, 15.324], [-10.449, -11.674, 15.336], [-9.038, -4.117, 15.338], [-3.508, -4.117, 15.338], [-7.673, -6.598, 15.332], [-4.873, -6.598, 15.332], [-6.274, -4.174, 15.352], [-6.273, -9.148, 15.346], [-10.449, -6.59, 15.35], [-2.097, -1.599, 15.377], [-9.046, -9.122, 15.376], [-3.5, -9.122, 15.376], [-7.681, -1.587, 15.402], [-4.864, -1.587, 15.403], [-4.874, -1.6, 17.391], [-7.674, -1.6, 17.391], [-6.274, -4.149, 17.361], [-2.098, -1.602, 17.376], [-9.049, -4.117, 17.35], [-7.67, -6.616, 17.339], [-3.498, -4.116, 17.35], [-10.45, -6.61, 17.348], [-9.051, -9.129, 17.366], [-4.878, -6.616, 17.339], [-3.495, -9.129, 17.366], [-10.449, -11.661, 17.355], [-6.273, -9.14, 17.351], [-4.877, -11.636, 17.344], [-7.67, -11.636, 17.344], [-4.884, -1.61, 19.386], [-7.664, -1.611, 19.387], [-6.274, -4.114, 19.362], [-2.098, -1.605, 19.373], [-9.055, -4.111, 19.355], [-7.664, -6.627, 19.347], [-3.492, -4.11, 19.354], [-10.448, -6.625, 19.349], [-9.057, -9.133, 19.361], [-4.882, -6.626, 19.347], [-3.488, -9.133, 19.361], [-10.449, -11.642, 19.364], [-6.273, -9.132, 19.352], [-4.881, -11.637, 19.359], [-7.665, -11.637, 19.359], [-3.491, -0.757, 20.334], [-6.275, -0.76, 20.345], [-4.884, -3.265, 20.328], [-0.707, -0.757, 20.335], [-7.666, -3.265, 20.329], [-6.274, -5.774, 20.31], [-2.099, -3.262, 20.317], [-9.057, -5.772, 20.306], [-7.665, -8.278, 20.312], [-3.491, -5.771, 20.305], [-10.449, -8.278, 20.313], [-9.058, -10.785, 20.321], [-4.882, -8.278, 20.311], [-11.842, -10.785, 20.321], [-6.274, -10.783, 20.316], [-6.275, -12.428, 21.29], [-9.058, -12.431, 21.298], [-3.489, -2.414, 21.283], [-11.843, -12.431, 21.3], [-6.275, -2.418, 21.302], [-4.881, -4.923, 21.268], [-9.06, -2.413, 21.287], [-7.666, -4.923, 21.27], [-6.273, -7.426, 21.268], [-2.098, -4.918, 21.257], [-9.056, -7.423, 21.266], [-7.665, -9.928, 21.273], [-3.491, -7.422, 21.265], [-10.45, -9.931, 21.272], [-4.882, -9.928, 21.271], [-6.278, -2.423, 23.32], [-9.066, -2.401, 23.292], [-7.658, -4.929, 23.27], [-3.499, -2.407, 23.288], [-2.097, -4.914, 23.254], [-9.064, -7.415, 23.266], [-4.892, -4.932, 23.269], [-3.482, -7.411, 23.265], [-10.449, -9.945, 23.272], [-6.271, -7.434, 23.276], [-4.886, -9.931, 23.276], [-11.851, -12.447, 23.314], [-7.661, -9.937, 23.275], [-6.28, -12.425, 23.302], [-9.062, -12.448, 23.312]]}, "structure_relaxed_in_r2scan": {"lattice_angstrom": [[-8.351, 0.0, 0.0], [-4.176, -12.527, 0.0], [-1.906, -2.791, 40.49]], "species": ["O", "O", "O", "O", "O", "O", "O", "O", "O", "O", "O", "O", "O", "O", "O", "Co", "Co", "Co", "Co", "Co", "Co", "Co", "Co", "Co", "Co", "Co", "Co", "Co", "Co", "Ga", "O", "O", "O", "O", "O", "O", "O", "O", "O", "O", "O", "O", "O", "O", "O", "Ga", "Ga", "Ga", "Ga", "Ga", "Sb", "Sb", "Sb", "Sb", "Sb", "Sb", "Ga", "Ga", "Ga", "Ga", "Ga", "Ga", "As", "As", "As", "As", "As", "As", "Ga", "Ga", "Ga", "Ga", "Ga", "Ga", "Sb", "Sb", "Sb", "Sb", "Sb", "Sb", "Ga", "Ga", "Ga", "Ga", "Ga", "Ga", "As", "As", "As", "As", "As", "As", "Ga", "Ga", "Ga", "Ga", "Ga", "Ga", "Sb", "Sb", "Sb", "Sb", "Sb", "Sb", "Ga", "Ga", "Ga", "Ga", "Ga", "Ga", "As", "As", "As", "As", "As", "As", "Ga", "Ga", "Ga", "Ga", "Ga", "Ga", "Sb", "Sb", "Sb", "Sb", "Sb", "Sb", "Ga", "Ga", "Ga", "Ga", "Ga", "Ga", "As", "As", "As", "As", "As", "As", "Ga", "Ga", "Ga", "Ga", "Ga", "Ga", "O", "O", "O", "O", "O", "O", "O", "O", "O", "O", "O", "O", "O", "O", "O", "Co", "Co", "Co", "Co", "Co", "Co", "Co", "Co", "Co", "Co", "Co", "Co", "Co", "Co", "Co", "O", "O", "O", "O", "O", "O", "O", "O", "O", "O", "O", "O", "O", "O", "O", "Pt", "Pt", "Pt", "Pt", "Pt", "Pt", "Pt", "Pt", "Pt", "Pt", "Pt", "Pt", "Pt", "Pt", "Pt", "O", "O", "O", "O", "O", "O", "O", "O", "O", "O", "O", "O", "O", "O", "O", "Co", "Co", "Co", "Co", "Co", "Co", "Co", "Co", "Co", "Co", "Co", "Co", "Co", "Co", "Co", "O", "O", "O", "O", "O", "O", "O", "O", "O", "O", "O", "O", "O", "O", "O", "Pt", "Pt", "Pt", "Pt", "Pt", "Pt", "Pt", "Pt", "Pt", "Pt", "Pt", "Pt", "Pt", "Pt", "Pt"], "cartesian_positions_angstrom": [[-8.539, -2.136, -15.253], [-2.98, -7.145, -15.226], [-2.987, -2.152, -15.231], [-5.739, -2.149, -15.234], [-5.747, -7.154, -15.224], [-5.769, -12.152, -15.214], [-1.559, -4.606, -15.233], [-7.165, -4.612, -15.233], [-8.537, -7.164, -15.22], [-11.337, -12.146, -15.216], [-4.359, -4.66, -15.217], [-4.381, -9.65, -15.195], [-7.15, -9.67, -15.167], [-8.544, -12.183, -15.167], [-9.949, -9.667, -15.171], [-1.56, -1.274, -14.315], [-9.915, -6.262, -14.321], [-7.167, -1.277, -14.312], [-7.164, -6.262, -14.312], [-5.74, -3.782, -14.264], [-4.358, -6.325, -14.252], [-2.984, -3.785, -14.258], [-4.357, -11.314, -14.232], [-5.737, -8.778, -14.225], [-4.363, -1.332, -14.232], [-8.535, -3.785, -14.244], [-7.165, -11.32, -14.213], [-3.012, -8.811, -14.221], [-9.959, -11.301, -14.202], [-8.551, -8.81, -14.015], [-0.191, -0.454, -13.334], [-8.54, -5.43, -13.347], [-4.368, -2.969, -13.306], [-11.344, -10.459, -13.288], [-4.376, -7.936, -13.28], [-5.788, -5.483, -13.267], [-2.926, -5.486, -13.265], [-1.635, -2.9, -13.262], [-7.074, -2.895, -13.264], [-5.783, -10.461, -13.22], [-5.803, -0.558, -13.208], [-2.916, -0.553, -13.2], [-8.55, -10.539, -13.231], [-10.031, -7.829, -13.176], [-7.042, -7.83, -13.161], [-6.362, -1.792, -11.798], [-2.262, -1.812, -11.793], [-2.251, -6.572, -11.776], [-6.369, -6.548, -11.769], [-5.998, -10.458, -11.314], [-8.538, -10.436, -10.41], [-3.574, -10.431, -10.327], [-8.465, -1.872, -10.241], [-8.467, -6.281, -10.245], [-4.293, -2.069, -10.196], [-4.289, -6.465, -10.163], [-8.33, -8.457, -8.682], [-8.413, -4.093, -8.76], [-8.333, -12.405, -8.67], [-4.234, -4.241, -8.71], [-4.148, -12.337, -8.616], [-4.152, -8.558, -8.584], [-10.402, -8.351, -7.253], [-2.125, -4.169, -7.324], [-6.265, -8.377, -7.269], [-6.321, -4.174, -7.326], [-10.411, -12.522, -7.257], [-6.256, -12.494, -7.278], [-10.431, -10.437, -5.9], [-10.435, -6.259, -5.922], [-6.274, -10.438, -5.896], [-6.27, -6.27, -5.933], [-6.261, -2.087, -5.923], [-2.092, -2.072, -5.935], [-8.351, -10.439, -4.326], [-8.351, -6.264, -4.326], [-4.176, -10.439, -4.326], [-4.176, -6.264, -4.326], [-4.176, -2.088, -4.326], [-8.351, -2.088, -4.326], [-8.351, -8.351, -2.748], [-8.351, -4.176, -2.748], [-4.176, -8.351, -2.748], [-4.176, -4.176, -2.748], [-8.351, -12.527, -2.748], [0.0, 0.0, -2.748], [-10.439, -8.351, -1.374], [-2.088, -4.176, -1.374], [-6.264, -8.351, -1.374], [-6.264, -4.176, -1.374], [-10.439, -12.527, -1.374], [-6.264, -12.527, -1.374], [-10.439, -10.439, 0.0], [-10.439, -6.264, 0.0], [-6.264, -10.439, 0.0], [-6.264, -6.264, 0.0], [-6.264, -2.088, 0.0], [-2.088, -2.088, 0.0], [-8.351, -10.439, 1.579], [-8.351, -6.264, 1.579], [-4.176, -10.439, 1.579], [-4.176, -6.264, 1.579], [-4.176, -2.088, 1.579], [-8.351, -2.088, 1.579], [-8.351, -8.351, 3.158], [-8.351, -4.176, 3.158], [-4.176, -8.351, 3.158], [-4.176, -4.176, 3.158], [-8.351, -12.527, 3.158], [0.0, 0.0, 3.158], [-10.439, -8.351, 4.531], [-2.088, -4.176, 4.531], [-6.264, -8.351, 4.531], [-6.264, -4.176, 4.531], [-10.439, -12.527, 4.531], [-6.264, -12.527, 4.531], [-10.44, -10.436, 5.894], [-10.441, -6.265, 5.899], [-6.265, -10.437, 5.918], [-6.265, -6.266, 5.921], [-6.265, -2.094, 5.89], [-2.089, -2.082, 5.891], [-4.178, -2.09, 7.475], [-8.353, -2.091, 7.475], [-8.37, -6.266, 7.516], [-8.371, -10.437, 7.509], [-4.159, -10.438, 7.509], [-4.162, -6.266, 7.515], [-8.259, -0.016, 9.05], [-4.273, -0.015, 9.05], [-4.084, -4.159, 9.059], [-8.452, -4.16, 9.06], [-8.47, -8.355, 9.089], [-4.063, -8.356, 9.088], [-6.266, -12.523, 10.331], [-6.268, -4.162, 10.35], [-6.267, -8.353, 10.388], [-6.266, -0.16, 10.539], [-2.093, -4.006, 10.54], [-10.443, -8.361, 10.64], [-6.268, -10.455, 11.589], [-6.264, -6.245, 11.586], [-10.448, -10.601, 11.918], [-2.096, -6.107, 11.907], [-6.272, -2.379, 12.074], [-2.097, -1.747, 12.08], [-3.42, -5.869, 13.317], [-9.128, -5.868, 13.318], [-11.779, -10.813, 13.335], [-9.121, -10.812, 13.337], [-0.777, -0.885, 13.36], [-3.42, -0.885, 13.359], [-6.274, -5.884, 13.375], [-7.608, -3.219, 13.398], [-4.942, -3.218, 13.398], [-6.274, -10.794, 13.383], [-2.099, -3.194, 13.43], [-6.275, -0.918, 13.452], [-4.881, -8.314, 13.444], [-7.668, -8.314, 13.444], [-10.45, -8.341, 13.496], [-7.673, -4.958, 14.351], [-4.876, -4.958, 14.352], [-11.845, -12.501, 14.365], [-9.056, -12.501, 14.365], [-7.685, -9.938, 14.384], [-4.864, -9.938, 14.384], [-6.275, -12.492, 14.392], [-3.491, -7.487, 14.4], [-9.058, -7.487, 14.4], [-2.099, -4.955, 14.401], [-6.275, -7.501, 14.404], [-9.044, -2.445, 14.437], [-3.506, -2.445, 14.436], [-10.45, -9.957, 14.463], [-6.275, -2.46, 14.54], [-4.87, -11.627, 15.322], [-7.68, -11.628, 15.323], [-10.451, -11.674, 15.342], [-9.04, -4.118, 15.342], [-3.509, -4.118, 15.342], [-7.676, -6.589, 15.333], [-4.873, -6.588, 15.333], [-6.275, -4.171, 15.358], [-6.274, -9.145, 15.353], [-10.451, -6.595, 15.355], [-2.099, -1.6, 15.382], [-9.046, -9.12, 15.38], [-3.503, -9.121, 15.38], [-7.686, -1.58, 15.403], [-4.863, -1.58, 15.402], [-4.872, -1.594, 17.389], [-7.676, -1.596, 17.389], [-6.275, -4.145, 17.36], [-2.1, -1.602, 17.374], [-9.048, -4.115, 17.352], [-7.671, -6.609, 17.34], [-3.499, -4.117, 17.352], [-10.451, -6.608, 17.35], [-9.05, -9.127, 17.368], [-4.877, -6.607, 17.34], [-3.496, -9.129, 17.367], [-10.452, -11.659, 17.355], [-6.275, -9.138, 17.352], [-4.877, -11.632, 17.344], [-7.672, -11.636, 17.345], [-4.886, -1.612, 19.379], [-7.665, -1.612, 19.379], [-6.275, -4.116, 19.357], [-2.1, -1.608, 19.366], [-9.056, -4.113, 19.349], [-7.665, -6.629, 19.343], [-3.493, -4.113, 19.348], [-10.45, -6.627, 19.347], [-9.059, -9.135, 19.358], [-4.884, -6.628, 19.343], [-3.489, -9.134, 19.358], [-10.451, -11.642, 19.36], [-6.275, -9.133, 19.348], [-4.883, -11.636, 19.351], [-7.668, -11.637, 19.352], [-3.492, -0.759, 20.331], [-6.276, -0.761, 20.342], [-4.884, -3.266, 20.325], [-0.707, -0.758, 20.33], [-7.666, -3.266, 20.325], [-6.274, -5.774, 20.309], [-2.099, -3.264, 20.315], [-9.057, -5.773, 20.304], [-7.666, -8.28, 20.311], [-3.492, -5.772, 20.305], [-10.45, -8.28, 20.314], [-9.059, -10.786, 20.321], [-4.883, -8.28, 20.31], [-11.842, -10.786, 20.321], [-6.275, -10.784, 20.314], [-6.276, -12.431, 21.288], [-9.059, -12.435, 21.3], [-3.49, -2.416, 21.283], [-11.844, -12.433, 21.299], [-6.276, -2.419, 21.301], [-4.882, -4.923, 21.269], [-9.06, -2.415, 21.283], [-7.666, -4.923, 21.269], [-6.274, -7.428, 21.269], [-2.098, -4.919, 21.258], [-9.056, -7.425, 21.266], [-7.666, -9.931, 21.275], [-3.492, -7.424, 21.266], [-10.451, -9.934, 21.277], [-4.883, -9.931, 21.273], [-6.273, -2.43, 23.316], [-9.065, -2.41, 23.286], [-7.652, -4.933, 23.27], [-3.495, -2.417, 23.288], [-2.095, -4.919, 23.256], [-9.066, -7.416, 23.266], [-4.891, -4.936, 23.271], [-3.477, -7.41, 23.266], [-10.447, -9.938, 23.277], [-6.271, -7.438, 23.275], [-4.887, -9.931, 23.277], [-11.854, -12.454, 23.311], [-7.659, -9.941, 23.277], [-6.28, -12.432, 23.297], [-9.056, -12.458, 23.312]]}}, {"contact_face": "(0001)", "contact_strains_percent": [4.7, 0.7], "area_angstrom2": 87.2, "formula": "As20Co34Ga45O74Pt24Sb20", "electron_barrier_eV": 0.32, "hole_barrier_eV": 0.09, "interface_energy_J_per_m2": -2.01, "rough_electron_barriers_at_the_semiconductors_upper_and_lower_faces_from_the_field_in_its_middle_eV": [0.74, -0.1], "k_mesh": [6, 2, 1], "largest_force_eV_per_angstrom": 0.046, "relaxation_settled": true, "thickest_mixed_layer_angstrom": 4.5, "contact_atoms": 132, "contact_atoms_over_3.6_angstrom_from_the_semiconductors": 65, "structure_from_the_learned_potential": {"lattice_angstrom": [[4.176, 4.176, 0.0], [-12.527, 8.351, 0.0], [-0.924, 2.997, 40.672]], "species": ["O", "O", "O", "O", "O", "O", "O", "O", "O", "O", "O", "O", "Co", "Co", "Co", "Co", "Co", "Co", "Co", "Co", "Co", "Co", "Co", "Ga", "O", "O", "O", "O", "O", "O", "O", "O", "O", "O", "O", "O", "Ga", "Ga", "Ga", "Ga", "O", "Sb", "Sb", "Sb", "Sb", "Sb", "Ga", "Ga", "Ga", "Ga", "Ga", "As", "As", "As", "As", "As", "Ga", "Ga", "Ga", "Ga", "Ga", "Sb", "Sb", "Sb", "Sb", "Sb", "Ga", "Ga", "Ga", "Ga", "Ga", "As", "As", "As", "As", "As", "Ga", "Ga", "Ga", "Ga", "Ga", "Sb", "Sb", "Sb", "Sb", "Sb", "Ga", "Ga", "Ga", "Ga", "Ga", "As", "As", "As", "As", "As", "Ga", "Ga", "Ga", "Ga", "Ga", "Sb", "Sb", "Sb", "Sb", "Sb", "Ga", "Ga", "Ga", "Ga", "Ga", "O", "As", "As", "As", "As", "As", "Ga", "Ga", "Ga", "Ga", "O", "O", "O", "O", "O", "O", "O", "O", "O", "O", "O", "O", "Ga", "Co", "Co", "Co", "Co", "Co", "Co", "Co", "Co", "Co", "Co", "Co", "O", "O", "O", "O", "O", "O", "O", "O", "O", "O", "O", "O", "Pt", "Pt", "Pt", "Pt", "Pt", "Pt", "Pt", "Pt", "Pt", "Pt", "Pt", "Pt", "O", "O", "O", "O", "O", "O", "O", "O", "O", "O", "O", "O", "Co", "Co", "Co", "Co", "Co", "Co", "Co", "Co", "Co", "Co", "Co", "Co", "O", "O", "O", "O", "O", "O", "O", "O", "O", "O", "O", "O", "Pt", "Pt", "Pt", "Pt", "Pt", "Pt", "Pt", "Pt", "Pt", "Pt", "Pt", "Pt"], "cartesian_positions_angstrom": [[-6.778, 10.405, -15.379], [-11.678, 8.987, -15.381], [-0.508, 6.196, -15.376], [-9.554, 11.082, -15.367], [-5.4, 4.845, -15.361], [-3.31, 6.942, -15.362], [0.168, 3.441, -15.362], [-6.111, 7.62, -15.337], [-2.608, 4.12, -15.348], [-8.86, 8.313, -15.337], [-8.143, 5.55, -15.323], [2.25, 5.446, -15.317], [1.33, 2.243, -14.502], [-4.234, 3.692, -14.458], [-10.49, 7.837, -14.45], [-2.175, 5.746, -14.453], [-5.586, 9.217, -14.436], [-8.382, 9.93, -14.432], [-4.896, 6.464, -14.415], [0.637, 5.016, -14.421], [-2.85, 8.53, -14.39], [3.456, 4.32, -14.384], [-7.698, 7.16, -14.366], [-1.456, 2.925, -14.222], [-3.755, 5.281, -13.532], [-4.449, 8.063, -13.486], [-10.03, 9.494, -13.449], [-0.188, 1.753, -13.432], [-1.629, 7.323, -13.44], [-9.419, 6.652, -13.438], [-7.834, 11.476, -13.436], [-6.484, 5.989, -13.398], [-3.21, 2.454, -13.396], [-7.156, 8.865, -13.386], [1.832, 3.761, -13.396], [-0.966, 4.703, -13.359], [-0.588, 6.24, -12.267], [-6.693, 10.365, -12.164], [1.905, 2.361, -12.017], [-6.283, 6.167, -11.549], [-1.992, 2.102, -10.767], [-3.86, 6.282, -10.542], [-8.615, 6.192, -10.356], [-8.557, 10.451, -10.258], [-0.098, 2.11, -10.173], [0.388, 6.315, -9.897], [-4.213, 8.25, -8.793], [-8.407, 8.263, -8.738], [-4.168, 4.457, -8.68], [-8.338, 12.502, -8.632], [0.023, 4.121, -8.516], [-10.439, 8.323, -7.281], [-2.111, 8.379, -7.358], [-6.292, 8.322, -7.366], [2.126, 4.168, -7.217], [-2.096, 4.237, -7.242], [-6.267, 10.385, -5.93], [-2.077, 6.34, -5.907], [-6.277, 6.27, -5.941], [-10.433, 10.404, -5.886], [-2.09, 2.121, -5.885], [-8.351, 6.264, -4.326], [0.0, 6.264, -4.326], [-4.176, 6.264, -4.326], [-8.351, 10.439, -4.326], [0.0, 2.088, -4.326], [-8.351, 8.351, -2.748], [-4.176, 4.176, -2.748], [-4.176, 8.351, -2.748], [0.0, 0.0, -2.748], [0.0, 4.176, -2.748], [-10.439, 8.351, -1.374], [-2.088, 8.351, -1.374], [-6.264, 8.351, -1.374], [2.088, 4.176, -1.374], [-2.088, 4.176, -1.374], [-6.264, 10.439, 0.0], [-2.088, 6.264, 0.0], [-6.264, 6.264, 0.0], [-10.439, 10.439, 0.0], [-2.088, 2.088, 0.0], [-8.351, 6.264, 1.579], [0.0, 6.264, 1.579], [-4.176, 6.264, 1.579], [-8.351, 10.439, 1.579], [0.0, 2.088, 1.579], [-8.351, 8.351, 3.158], [-4.176, 4.176, 3.158], [-4.176, 8.351, 3.158], [0.0, 0.0, 3.158], [0.0, 4.176, 3.158], [-10.439, 8.351, 4.531], [-2.088, 8.351, 4.531], [-6.264, 8.351, 4.531], [2.088, 4.176, 4.531], [-2.088, 4.176, 4.531], [-6.277, 10.447, 5.912], [-2.098, 6.244, 5.951], [-6.292, 6.247, 5.939], [-10.417, 10.428, 5.923], [-2.049, 2.126, 5.887], [0.055, 6.271, 7.452], [0.017, 2.102, 7.476], [-8.333, 10.415, 7.508], [-8.397, 6.192, 7.526], [-4.221, 6.192, 7.549], [0.392, 4.209, 9.055], [4.113, 4.188, 9.108], [-8.313, 8.285, 9.138], [-4.458, 4.083, 9.156], [-4.438, 8.264, 9.156], [-1.226, 4.69, 9.813], [-10.46, 8.868, 10.167], [-2.368, 8.174, 10.547], [2.219, 4.023, 10.67], [-6.383, 8.453, 10.681], [-2.573, 4.124, 10.769], [-6.541, 6.226, 11.619], [-2.049, 1.953, 12.041], [-2.472, 6.116, 12.232], [-10.664, 8.029, 12.316], [-8.041, 11.817, 13.435], [-0.656, 2.07, 13.478], [-10.313, 9.585, 13.482], [-6.79, 6.238, 13.48], [-3.944, 5.611, 13.505], [-9.623, 6.963, 13.523], [-1.305, 4.947, 13.52], [1.504, 4.242, 13.528], [-3.287, 2.715, 13.536], [-1.957, 7.522, 13.553], [-4.704, 8.311, 13.583], [-7.494, 9.019, 13.614], [2.694, 2.975, 14.299], [-0.104, 3.703, 14.462], [-8.424, 5.735, 14.474], [-5.622, 5.058, 14.473], [-6.316, 7.866, 14.486], [0.605, 0.89, 14.498], [-2.847, 4.379, 14.51], [-7.021, 10.6, 14.529], [-9.078, 8.542, 14.536], [-0.761, 6.447, 14.536], [-3.566, 7.175, 14.543], [-2.175, 1.58, 14.584], [1.027, 2.503, 15.4], [-8.649, 10.169, 15.427], [-3.058, 8.796, 15.421], [-4.46, 3.9, 15.432], [-5.171, 6.652, 15.431], [3.205, 4.592, 15.443], [-5.838, 9.45, 15.442], [-7.931, 7.367, 15.438], [-1.69, 3.219, 15.448], [-10.746, 8.091, 15.456], [0.39, 5.266, 15.466], [-2.372, 5.979, 15.472], [-5.852, 9.458, 17.438], [-3.07, 8.786, 17.427], [-7.951, 7.382, 17.432], [-5.172, 6.664, 17.43], [-2.381, 5.981, 17.453], [0.392, 5.272, 17.451], [3.192, 4.587, 17.441], [-4.468, 3.898, 17.432], [-1.69, 3.212, 17.44], [1.07, 2.506, 17.418], [-8.654, 10.166, 17.437], [-10.743, 8.085, 17.443], [-5.866, 9.471, 19.436], [-3.082, 8.773, 19.427], [-7.956, 7.385, 19.438], [-5.168, 6.684, 19.431], [-2.388, 5.987, 19.445], [0.397, 5.29, 19.444], [3.181, 4.59, 19.439], [-4.472, 3.898, 19.435], [-1.693, 3.202, 19.439], [1.098, 2.506, 19.427], [-8.649, 10.164, 19.438], [-10.735, 8.075, 19.442], [-9.565, 6.905, 20.384], [-6.782, 6.21, 20.374], [-7.478, 8.993, 20.382], [-4.695, 8.296, 20.374], [-1.912, 7.6, 20.375], [-3.304, 2.727, 20.38], [-0.519, 2.029, 20.372], [-4.0, 5.511, 20.38], [-1.218, 4.814, 20.383], [1.57, 4.116, 20.377], [-8.173, 11.774, 20.382], [-10.261, 9.687, 20.379], [-9.089, 8.519, 21.333], [-6.303, 7.82, 21.316], [-7.0, 10.605, 21.329], [-8.392, 5.733, 21.318], [-5.613, 5.038, 21.313], [-2.83, 4.34, 21.329], [-0.043, 3.641, 21.311], [-3.524, 7.125, 21.318], [-0.743, 6.428, 21.316], [-2.13, 1.554, 21.315], [0.655, 0.862, 21.314], [2.74, 2.949, 21.324], [-6.308, 7.824, 23.32], [-3.528, 7.116, 23.317], [-8.403, 5.748, 23.316], [-5.609, 5.025, 23.311], [-2.836, 4.311, 23.335], [-0.064, 3.634, 23.304], [2.74, 2.952, 23.328], [-0.752, 6.432, 23.312], [-2.126, 1.554, 23.313], [0.651, 0.867, 23.307], [-9.077, 8.533, 23.337], [-7.022, 10.609, 23.332]]}, "structure_relaxed_in_r2scan": {"lattice_angstrom": [[4.176, 4.176, 0.0], [-12.527, 8.351, 0.0], [-0.929, 3.005, 40.656]], "species": ["O", "O", "O", "O", "O", "O", "O", "O", "O", "O", "O", "O", "Co", "Co", "Co", "Co", "Co", "Co", "Co", "Co", "Co", "Co", "Co", "Ga", "O", "O", "O", "O", "O", "O", "O", "O", "O", "O", "O", "O", "Ga", "Ga", "Ga", "Ga", "O", "Sb", "Sb", "Sb", "Sb", "Sb", "Ga", "Ga", "Ga", "Ga", "Ga", "As", "As", "As", "As", "As", "Ga", "Ga", "Ga", "Ga", "Ga", "Sb", "Sb", "Sb", "Sb", "Sb", "Ga", "Ga", "Ga", "Ga", "Ga", "As", "As", "As", "As", "As", "Ga", "Ga", "Ga", "Ga", "Ga", "Sb", "Sb", "Sb", "Sb", "Sb", "Ga", "Ga", "Ga", "Ga", "Ga", "As", "As", "As", "As", "As", "Ga", "Ga", "Ga", "Ga", "Ga", "Sb", "Sb", "Sb", "Sb", "Sb", "Ga", "Ga", "Ga", "Ga", "Ga", "O", "As", "As", "As", "As", "As", "Ga", "Ga", "Ga", "Ga", "O", "O", "O", "O", "O", "O", "O", "O", "O", "O", "O", "O", "Ga", "Co", "Co", "Co", "Co", "Co", "Co", "Co", "Co", "Co", "Co", "Co", "O", "O", "O", "O", "O", "O", "O", "O", "O", "O", "O", "O", "Pt", "Pt", "Pt", "Pt", "Pt", "Pt", "Pt", "Pt", "Pt", "Pt", "Pt", "Pt", "O", "O", "O", "O", "O", "O", "O", "O", "O", "O", "O", "O", "Co", "Co", "Co", "Co", "Co", "Co", "Co", "Co", "Co", "Co", "Co", "Co", "O", "O", "O", "O", "O", "O", "O", "O", "O", "O", "O", "O", "Pt", "Pt", "Pt", "Pt", "Pt", "Pt", "Pt", "Pt", "Pt", "Pt", "Pt", "Pt"], "cartesian_positions_angstrom": [[-6.779, 10.403, -15.371], [-11.679, 8.982, -15.372], [-0.508, 6.193, -15.368], [-9.544, 11.082, -15.355], [-5.407, 4.842, -15.352], [-3.312, 6.943, -15.363], [0.166, 3.438, -15.35], [-6.115, 7.618, -15.335], [-2.606, 4.118, -15.34], [-8.853, 8.312, -15.328], [-8.141, 5.551, -15.326], [2.258, 5.446, -15.306], [1.33, 2.242, -14.494], [-4.232, 3.692, -14.453], [-10.492, 7.834, -14.444], [-2.176, 5.745, -14.453], [-5.587, 9.217, -14.434], [-8.376, 9.934, -14.415], [-4.895, 6.462, -14.417], [0.639, 5.015, -14.415], [-2.854, 8.526, -14.385], [3.462, 4.321, -14.369], [-7.698, 7.161, -14.363], [-1.456, 2.926, -14.226], [-3.758, 5.281, -13.515], [-4.457, 8.065, -13.474], [-10.033, 9.496, -13.426], [-0.186, 1.752, -13.427], [-1.627, 7.323, -13.423], [-9.423, 6.652, -13.431], [-7.817, 11.473, -13.415], [-6.486, 5.995, -13.393], [-3.2, 2.452, -13.394], [-7.146, 8.871, -13.364], [1.833, 3.751, -13.367], [-0.965, 4.697, -13.361], [-0.591, 6.237, -12.275], [-6.656, 10.347, -12.119], [1.857, 2.344, -12.029], [-6.246, 6.185, -11.559], [-1.992, 2.054, -10.704], [-3.82, 6.292, -10.513], [-8.59, 6.196, -10.352], [-8.588, 10.442, -10.29], [-0.09, 2.105, -10.155], [0.364, 6.33, -9.911], [-4.217, 8.255, -8.771], [-8.423, 8.276, -8.734], [-4.168, 4.468, -8.656], [-8.335, 12.473, -8.634], [0.024, 4.137, -8.51], [-10.441, 8.315, -7.278], [-2.116, 8.383, -7.344], [-6.301, 8.328, -7.364], [2.131, 4.165, -7.22], [-2.1, 4.237, -7.233], [-6.267, 10.384, -5.919], [-2.077, 6.339, -5.896], [-6.279, 6.273, -5.928], [-10.434, 10.402, -5.885], [-2.089, 2.117, -5.885], [-8.351, 6.264, -4.326], [0.0, 6.264, -4.326], [-4.176, 6.264, -4.326], [-8.351, 10.439, -4.326], [0.0, 2.088, -4.326], [-8.351, 8.351, -2.748], [-4.176, 4.176, -2.748], [-4.176, 8.351, -2.748], [0.0, 0.0, -2.748], [0.0, 4.176, -2.748], [-10.439, 8.351, -1.374], [-2.088, 8.351, -1.374], [-6.264, 8.351, -1.374], [2.088, 4.176, -1.374], [-2.088, 4.176, -1.374], [-6.264, 10.439, 0.0], [-2.088, 6.264, 0.0], [-6.264, 6.264, 0.0], [-10.439, 10.439, 0.0], [-2.088, 2.088, 0.0], [-8.351, 6.264, 1.579], [0.0, 6.264, 1.579], [-4.176, 6.264, 1.579], [-8.351, 10.439, 1.579], [0.0, 2.088, 1.579], [-8.351, 8.351, 3.158], [-4.176, 4.176, 3.158], [-4.176, 8.351, 3.158], [0.0, 0.0, 3.158], [0.0, 4.176, 3.158], [-10.439, 8.351, 4.531], [-2.088, 8.351, 4.531], [-6.264, 8.351, 4.531], [2.088, 4.176, 4.531], [-2.088, 4.176, 4.531], [-6.252, 10.449, 5.906], [-2.095, 6.241, 5.942], [-6.273, 6.249, 5.938], [-10.413, 10.426, 5.92], [-2.057, 2.122, 5.877], [0.05, 6.296, 7.436], [0.011, 2.117, 7.454], [-8.316, 10.409, 7.485], [-8.38, 6.19, 7.523], [-4.206, 6.192, 7.548], [0.373, 4.22, 9.022], [4.132, 4.19, 9.061], [-8.28, 8.297, 9.125], [-4.463, 4.077, 9.175], [-4.442, 8.264, 9.155], [-1.244, 4.69, 9.788], [-10.449, 8.832, 10.154], [-2.371, 8.172, 10.548], [2.23, 4.043, 10.589], [-6.376, 8.46, 10.675], [-2.564, 4.119, 10.778], [-6.532, 6.225, 11.626], [-2.056, 1.921, 12.074], [-2.485, 6.13, 12.229], [-10.667, 8.034, 12.329], [-8.046, 11.82, 13.449], [-0.661, 2.061, 13.476], [-10.315, 9.587, 13.497], [-6.783, 6.233, 13.481], [-3.941, 5.608, 13.5], [-9.624, 6.968, 13.522], [-1.3, 4.949, 13.524], [1.502, 4.244, 13.536], [-3.287, 2.709, 13.532], [-1.958, 7.512, 13.554], [-4.701, 8.303, 13.58], [-7.492, 9.015, 13.605], [2.698, 2.973, 14.306], [-0.103, 3.704, 14.468], [-8.424, 5.729, 14.478], [-5.62, 5.056, 14.477], [-6.315, 7.868, 14.494], [0.605, 0.889, 14.508], [-2.844, 4.378, 14.514], [-7.02, 10.599, 14.538], [-9.074, 8.542, 14.545], [-0.763, 6.444, 14.547], [-3.568, 7.17, 14.552], [-2.177, 1.577, 14.593], [1.034, 2.506, 15.406], [-8.646, 10.169, 15.434], [-3.056, 8.791, 15.434], [-4.46, 3.903, 15.436], [-5.174, 6.647, 15.438], [3.203, 4.583, 15.447], [-5.836, 9.447, 15.452], [-7.93, 7.357, 15.44], [-1.689, 3.221, 15.454], [-10.746, 8.089, 15.462], [0.386, 5.263, 15.474], [-2.378, 5.973, 15.478], [-5.846, 9.457, 17.443], [-3.068, 8.787, 17.435], [-7.951, 7.379, 17.436], [-5.171, 6.659, 17.436], [-2.38, 5.977, 17.459], [0.391, 5.272, 17.458], [3.199, 4.597, 17.447], [-4.469, 3.904, 17.44], [-1.692, 3.217, 17.449], [1.058, 2.505, 17.426], [-8.642, 10.16, 17.441], [-10.746, 8.089, 17.446], [-5.866, 9.47, 19.439], [-3.083, 8.772, 19.432], [-7.957, 7.385, 19.439], [-5.168, 6.684, 19.434], [-2.388, 5.986, 19.451], [0.397, 5.29, 19.448], [3.182, 4.591, 19.442], [-4.473, 3.897, 19.439], [-1.694, 3.202, 19.445], [1.095, 2.506, 19.429], [-8.649, 10.164, 19.441], [-10.736, 8.076, 19.445], [-9.567, 6.907, 20.381], [-6.783, 6.211, 20.372], [-7.478, 8.994, 20.381], [-4.696, 8.297, 20.374], [-1.914, 7.6, 20.377], [-3.306, 2.728, 20.383], [-0.519, 2.03, 20.374], [-4.001, 5.513, 20.38], [-1.218, 4.816, 20.384], [1.569, 4.118, 20.377], [-8.174, 11.776, 20.381], [-10.262, 9.689, 20.378], [-9.091, 8.52, 21.328], [-6.306, 7.821, 21.314], [-7.003, 10.607, 21.325], [-8.396, 5.735, 21.312], [-5.615, 5.038, 21.31], [-2.833, 4.342, 21.329], [-0.045, 3.644, 21.31], [-3.528, 7.126, 21.316], [-0.745, 6.43, 21.317], [-2.133, 1.554, 21.316], [0.653, 0.863, 21.312], [2.738, 2.95, 21.323], [-6.314, 7.827, 23.311], [-3.538, 7.132, 23.308], [-8.406, 5.759, 23.304], [-5.607, 5.023, 23.303], [-2.838, 4.305, 23.326], [-0.069, 3.641, 23.298], [2.743, 2.954, 23.32], [-0.742, 6.44, 23.306], [-2.12, 1.556, 23.307], [0.646, 0.878, 23.301], [-9.075, 8.541, 23.324], [-7.031, 10.615, 23.32]]}}], "notes_on_the_results": {"notes": ["at electron barriers under 0.19 eV the Fermi level is inside r²SCAN's own conduction band, whose electrons may hold the barrier up", "at hole barriers under −0.03 eV the Fermi level is inside r²SCAN's own valence band, whose holes may hold the barrier up", "in 1 of its 2 cells the two crystals have mixed, so the interface isn't abrupt: the barrier there is that of the mixed layer found, and not of the contact's own crystal and face, and the interface energy includes the heat of that reaction, as far as this thin cell and short search let it go", "the search could add or remove atoms at the chemical potentials given, as if from a reservoir, and the interface energy includes what that gained; had the two crystals been their only source, with pure elements left over or the alloy's proportions shifted, the same cells would give 0.16 J/m², or less if those elements reacted in turn", "along (001) this ordered alloy is a stack of pure planes, and the search tried only three of each face's four endings, so which parent compound's layer meets the contact, and a surplus of up to a plane, may come from that limit or from only a slight preference"]}, "run_times": ["structure search with the learned potential PET-MAD, 3 runs (217 to 267 atoms): 623 to 1,330 s each on 16 vCPUs (AMD EPYC, Intel Xeon).", "r²SCAN relaxation in our DFT code (266 atoms): 334 s on 60 vCPUs (Intel Xeon).", "r²SCAN single point in our DFT code (266 atoms): 1,218 s on 60 vCPUs (Intel Xeon).", "r²SCAN relaxation in our DFT code (217 atoms): 407 s on 16 vCPUs (AMD EPYC).", "r²SCAN single point in our DFT code (217 atoms): 209 s on 60 vCPUs (AMD EPYC)."]}